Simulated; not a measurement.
{"defect": "a dangling bond on Si, backed by three Si (a centre of the Pb family)", "passivant": "NH₂", "place": "0.9 Å into the Si from interface 1, Si(001) under SiO₂", "stack": "SiO₂ on Si(001) (model 3)", "series": ["one dangling bond's passivants (at H106, a dangling bond on Si, backed by three Si (a centre of the Pb family)) in a stack of SiO₂ on Si(001) (model 3), by the passivant", "NH₂, at the dangling bond that H106 leaves in a stack of SiO₂ on Si(001) (model 3), and in stacks of the same bonding, by the channel's share of Ge"], "model": "The clean cell has 208 atoms and is 10.9 × 10.9 Å in the plane. It repeats 18 Å of Si and 12 Å of amorphous SiO₂, with no vacuum. In the plane the Si has r²SCAN's lattice constant (a = 5.444 Å). The film is one small, fully bonded network of about 2.2 g/cm³, which stands in for the glass. The channel's atoms with one, two and three bonds to O number 2, 5 and 2 at interface 1, and 2, 5 and 0 at interface 2. The cell is one of 48 networks that were annealed by switching bonds under a model of springs, with six H atoms on chosen sorts of site. The learned potential PET-MAD relaxed the lowest, and r²SCAN chose among eight for a low energy, a clean gap, a small field in the channel and a usual density. The cell was aged until 47 anneals and pushes with PET-MAD proposed nothing that r²SCAN put 0.01 eV lower. r²SCAN then relaxed its atoms and its period. A real interface has many local structures, and this is only one. The disorder of so small a cell leaves a built-in field of about 0.5 V/nm in the film, in HSE06, which shifts its levels with depth.", "method": "Plane-wave PAW DFT in our DFT code, with waves that fade out about a cutoff of 510 eV and end at 561, the one k-point (¼, ¼, ¼) and 0.01 eV of Gaussian smearing. The meta-GGA r²SCAN and the screened hybrid HSE06 each relaxed all the atoms, at a fixed lattice. The learned potential PET-MAD, which knows no charge, relaxed 10 starts of the bare defect and 62 with the passivant, and proposed their forms. Rough neutral single points, and then the relaxed states' orbitals, suggested which charges could be stable with the Fermi level between about -1.6 and 2.7 eV on HSE06's scale below. No charge past ±4 was tried, nor past ±2 in a cell that differs from the clean one only by an O atom or an added H. r²SCAN relaxed the likeliest forms, and any that were built by rule, with the charge +1, 0 or −1 when bare and +2, +1 or 0 with the passivant. In each charge that the passivated one held, it also relaxed any new form among the lowest two that another learned potential found from those forms and 32 or more distortions. For the passivated defect that search had two rounds, whose starts and forms are counted together, repeats included. The second had more and other distortions, and handed up to twice as many forms to r²SCAN. HSE06 relaxed the lowest of them, and further starts. Each charge's lowest state was then solved again with a free spin and a search for lower electronic states. A charge counts only if it stays at the defect, and its periodic images are removed by this study's own solution of Komsa and Pasquarello's model for layered dielectrics. The single points are only of the charges that HSE06 holds. So small a cell can't show a shallow level. A layer's band edges are calculated apart, in the same functional on a k-mesh, and lined up by the potential at its inner atoms. They are the bulk material's, and lack a thin layer's confinement, though a monolayer's are those of the lone sheet. A crystal's have r²SCAN's shift from spin–orbit coupling, which nothing else has, and a glass's lie in the tails of its bands. No energy has vibrations or temperature.", "known_errors": "Against 10 measured activation energies of H₂'s reaction with dangling bonds and of the H's loss, with zero-point terms, HSE06 was 0.35 eV off on average (16% of their size). That missed our marks, but beat predicting no change between like cases. The others' mean misses were: HISS 0.36 eV (17%), r²SCAN 0.39 eV (18%). At the Si and Ge of a channel, its barriers counted from H₂ in the gas were on average 0.33 eV too low (21%), and its energies to free an H atom 0.48 eV too high (18%). Some of the measured barriers count from H₂ dissolved in the oxide, which could move that first error by 0.1 eV (6%) either way. Those are all in Si, SiGe, SiC or SiO₂, and no other material's, passivant's or step's energy was checked. r²SCAN's anharmonic X–H stretches were on average 2.6% from 12 measured ones, some of them on free surfaces. That failed our check, as it did no better between like cases than predicting no change. Against 10 measured levels of dangling bonds at Si and SiC under SiO₂, HSE06 was 0.58 eV off on average (28% of the gap). That failed our check, as it did no better between like cases than predicting no change. On Si its +1/0 levels were on average 0.31 eV too low (28%), and its 0/−1 levels 0.13 eV too high (12%). On SiC those of a C adatom over a second-layer C, which may not be the measured centre, were 2.01 eV too high (62%). Against 46 measured levels of main-group defects in bulk crystals, placed in the middle of such stacks' channels, HSE06 gave a value for 43, and was 0.13 eV off on average (7% of the gap). That missed our marks, but beat predicting no change between like cases. Against 24 measured levels of transition metals placed likewise, HSE06 was 0.18 eV off on average (13% of the gap). That passed our check. Against 9 measured levels in insulators, which are less surely assigned, HSE06 gave a value for 7, and was 0.54 eV off on average (8% of the insulator's calculated gap), mostly too low. That missed our marks, but beat predicting no change between like cases. Against 36 measured valence offsets at insulators, HSE06 was 0.73 eV off on average (36% of their size), mostly too low. That missed our marks, but beat predicting no change between like cases. HSE06's isotropic hyperfine couplings were a median of 22% from 9 measured ones. That missed our marks, but beat predicting no change between like cases. This stack's HSE06 barrier for holes from Si into amorphous SiO₂, as a mean over its interfaces, is 0.69 eV (15%) under the median of 4 laboratories' measurements. This stack's HSE06 barrier for electrons from the valence edge of Si into amorphous SiO₂, as a mean over its interfaces, is 0.55 eV (13%) under the median of 2 laboratories' measurements. A 4×4 k-mesh moved r²SCAN's formation energies of seven defects by up to 0.03 eV (about 1%) in a stack on Si that is 12 Å wide, and a Si vacancy's by 0.18 eV (about 5%) in one of 11 Å. The search for forms had one round unless the method says two, and it can miss a lower one, above all in a glass. After one round, a harder search put some charge over 0.1 eV lower in r²SCAN in 18 of 70 random defects, by 0.55 eV on average (19% of those formation energies) and up to 1.3. After two, a third round did so in 8 of 50 others, by 0.47 eV on average (23% of those formation energies) and up to 1.0. A state with fewer than two unpaired electrons had our DFT code's light search for lower electronic states, and its standard one lowered none of 180 such states. In 139 defects, VASP's r²SCAN levels on the same structures differed by 0.02 eV on average (0.8% of the first layer's HSE06 gap). In 73 cases drawn at random, a wider search from another seed found a passivated form over 0.1 eV lower in r²SCAN for 21, by up to 3.44 eV (74% of its binding energy). In 69 cases, VASP's r²SCAN binding energy on the same structures differed by 0.03 eV on average (0.5%).", "notes": ["The stack was built round an H atom at this site, so a larger passivant may have less room than one that was there as the insulator grew.", "In each charge the search preferred forms in which the passivant stays as a cap on that atom. One with other bonds can be lower.", "Bare: At a level outside the gap of Si, one of the two charges would in time give its carrier to those bands. It stays at the defect here, since this thin cell's gap is wider or its own atoms hold it.", "With the passivant: Other charges were tried only in r²SCAN, which gave none that HSE06 took up. This cell can't show a shallow level.", "With the passivant: The defect may have further levels in its own layer's wider gap, since a charge whose orbital lies in the bands of Si can't be kept on it here."], "conventions": "Edges, levels and orbitals count from each functional's own valence edge of Si, where that layer comes nearest to the bare defect. A built-in field makes that edge vary with depth, which moves any energy that changes the charge. A binding energy is what it takes to remove the passivant, and a reaction energy is negative where passivation gives energy off. An energy at an edge or at mid-gap has the Fermi level there in Si, and each defect in its lowest held charge. Atoms keep their numbers in the clean stack, added ones follow those, and z runs across the layers. Each near atom is at its periodic image nearest the defect, so a bond may cross the cell's edge. An IAO charge is an atom's charge in our DFT code's intrinsic atomic orbitals.", "band_edges_eV": {"HSE06": {"Si": {"valence": 0.0, "conduction": 1.13}, "amorphous SiO₂": {"valence": -3.42, "conduction": 4.05}}, "HISS": {"Si": {"valence": 0.0, "conduction": 1.41}, "amorphous SiO₂": {"valence": -3.92, "conduction": 4.62}}, "TASK": {"Si": {"valence": 0.0, "conduction": 1.0}, "amorphous SiO₂": {"valence": -3.24, "conduction": 5.26}}, "r²SCAN": {"Si": {"valence": 0.0, "conduction": 0.76}, "amorphous SiO₂": {"valence": -2.85, "conduction": 3.52}}, "G₀W₀ from HSE06, in the bulk crystal, on HSE06's scale, with no like correction to the defect's levels": {"known_error": "G₀W₀'s edges aren't shown to be better than the hybrids'. It has no vertex terms or vibrations, its gap of Si is 1.41 eV, or 26% over the 1.12 measured at room temperature, and a start from r²SCAN made seven crystals' gaps 6 to 15% narrower.", "Si": {"valence": -0.55, "conduction": 0.86}}}, "binding_energy_eV": {"against a free NH₂ radical": {"with both in charge 0": {"HSE06": 3.69, "HISS": 3.78, "r²SCAN": 3.71}, "at the valence edge": {"HSE06": 3.69, "HISS": 3.71, "r²SCAN": 3.71}, "at mid-gap": {"HSE06": 3.69, "HISS": 3.78, "r²SCAN": 3.71}, "at the conduction edge": {"HSE06": 3.41, "HISS": 3.57, "r²SCAN": 3.55}}}, "reaction_energy_at_mid-gap_eV": {"exchanging atoms with N₂ molecules and H₂ molecules": {"HSE06": -2.21, "HISS": -2.43, "r²SCAN": -2.23}, "from NH₃, giving off 1/2 H₂": {"HSE06": -1.1, "HISS": -1.2, "r²SCAN": -1.24}}, "effect on the gap of Si": {"bare, it has a deep level in the gap; with the passivant, it is neutral across the gap": ["HSE06", "HISS", "r²SCAN"]}, "lowest_held_charges_as_the_Fermi_level_rises_through_that_gap": {"bare": {"HSE06": ["0", "−1"], "HISS": ["+1", "0", "−1"], "TASK": ["0", "−1"], "r²SCAN": ["0", "−1"]}, "passivated": {"HSE06": ["0"], "HISS": ["0"], "r²SCAN": ["0"]}}, "charge_transition_levels_eV": {"bare": {"+1/0": {"HSE06": -0.01, "HISS": 0.08, "TASK": -0.31, "r²SCAN": -0.15}, "0/−1": {"HSE06": 0.85, "HISS": 1.19, "TASK": 0.57, "r²SCAN": 0.59}}, "passivated": "No deep level was found."}, "agreement_of_the_functionals": {"spread_of_the_binding_energy_at_mid-gap": "0.09 eV, or 2% of HSE06's binding energy", "all_give_the_reaction_with_the_elements_one_sign": true, "all_give_one_effect_on_the_gap": true}, "bare_at_mid-gap_in_HSE06": [{"charge": "0", "net_spin_moment_mu_B": 1, "atoms": [{"atom": "Si100", "bonds_angstrom": {"Si105": 2.3, "Si92": 2.311, "Si93": 2.343}, "bond_angles_degrees": [102.0, 113.5, 113.9], "iao_charge": -0.08, "iao_charge_in_the_clean_stack": 0.04}], "largest_move_of_a_host_atom_angstrom": {"within 5 Å": 0.04, "beyond": 0.02}, "hirshfeld_spins": {"Si100": 0.57}, "hyperfine_couplings_MHz": [{"atom": "Si100", "isotope": "Si-29", "isotropic": -283.9, "principal_values": [-422.6, -215.1, -214.2]}, {"atom": "Si103", "isotope": "Si-29", "isotropic": -29.8, "principal_values": [-42.0, -24.3, -23.2]}, {"atom": "Si84", "isotope": "Si-29", "isotropic": -27.3, "principal_values": [-38.1, -22.2, -21.5]}, {"atom": "Si105", "isotope": "Si-29", "isotropic": 20.3, "principal_values": [10.5, 24.2, 26.2]}], "localised_orbitals": [{"eV": 1.25, "spin": "down", "filling": 0.0, "share_on_the_near_atoms": 0.77, "largest_shares": {"Si100": 0.42}}], "included_correction_for_periodic_images_eV": 0.0}], "passivated_in_HSE06": [{"charge": "0", "net_spin_moment_mu_B": 0, "atoms": [{"atom": "N209", "bonds_angstrom": {"H210": 1.005, "H211": 1.009, "Si100": 1.709}, "bond_angles_degrees": [111.3, 119.1, 121.2], "iao_charge": -0.92}, {"atom": "H210", "bonds_angstrom": {"N209": 1.005}, "iao_charge": 0.3}, {"atom": "H211", "bonds_angstrom": {"N209": 1.009}, "iao_charge": 0.32}, {"atom": "Si100", "bonds_angstrom": {"N209": 1.709, "Si105": 2.296, "Si92": 2.328, "Si93": 2.389}, "bond_angles_degrees": [101.1, 104.2, 109.1, 110.3, 114.5, 117.5], "iao_charge": 0.43, "iao_charge_in_the_clean_stack": 0.04}], "new_bonds_angstrom": {"Si100–N209": 1.71, "N209–H210": 1.0, "N209–H211": 1.01}, "largest_move_of_a_host_atom_angstrom": {"within 5 Å": 0.1, "beyond": 0.08}, "included_correction_for_periodic_images_eV": 0.0, "near_atoms_angstrom": {"N209": [-0.15, -0.03, 0.16], "H210": [-0.98, 0.38, -0.23], "H211": [0.2, 0.51, 0.94], "Si100": [0.92, -0.87, -0.87], "O107": [-2.1, 1.34, -1.7], "Si105": [2.35, -1.96, 0.56], "Si92": [-0.27, -2.26, -2.31], "O108": [-0.82, 3.1, -0.62], "Si93": [2.47, 0.43, -2.15], "O174": [2.92, -0.66, 1.41], "O197": [-2.84, 1.77, 0.72], "O172": [1.57, 1.21, 2.88], "Si97": [-2.34, 2.53, -0.61], "O192": [-2.42, 0.36, 2.88], "Si135": [2.57, -0.07, 2.88], "O200": [1.76, -2.98, 1.72], "Si89": [-3.12, 0.32, -2.46], "Si90": [-0.07, 3.43, -2.1], "Si138": [-3.1, 1.72, 2.31], "O196": [-4.0, -1.47, 0.36], "O206": [1.83, -1.26, 3.7], "O157": [0.14, 3.35, 3.19], "Si127": [1.61, 2.75, 3.38]}}], "hydrogen's_vibrations_in_r²SCAN": {"charge": "0", "stretches_with_only_that_bond's_atoms_moving_per_cm": [{"bond": "N209–H211", "length_angstrom": 1.011, "with_H": {"harmonic": 3565, "anharmonic_fundamental": 3419}, "with_D": {"harmonic": 2605, "anharmonic_fundamental": 2527}}]}, "charges_tried_and_not_held_with_the_passivant": {"r²SCAN": {"+2": "a hole lay in the stack's own filled states, wholly or in part", "+1": "a hole lay in the stack's own filled states, wholly or in part"}}, "run_times": ["r²SCAN relaxation in our DFT code, 17 runs (207 to 210 atoms): 37 to 456 s each on 16 vCPUs (AMD EPYC, AMD EPYC 9R45, Intel Xeon).", "search of the defect's forms with the learned potential PET-MAD, 3 runs (207 to 210 atoms): 245 to 495 s each on 16 vCPUs (AMD EPYC, Intel Xeon).", "r²SCAN single point with a search for lower states in our DFT code, 5 runs (207 to 210 atoms): 67 to 292 s each on 16 vCPUs (AMD EPYC, Intel Xeon).", "r²SCAN rough single points on the proposed forms in our DFT code, 6 runs (207 to 210 atoms): 13 to 122 s each on 16 vCPUs (AMD EPYC, Intel Xeon, Intel Xeon 6975P-C, Intel Xeon Platinum 8375C).", "HSE06 relaxation in our DFT code (208 atoms): 17 s on one H200.", "HSE06 single point with a search for lower states in our DFT code, 4 runs (207 to 208 atoms): 24 to 36 s each on one H200.", "HSE06 relaxation in our DFT code, 4 runs (207 to 210 atoms): 138 to 373 s each on 16 vCPUs (AMD EPYC, Intel Xeon 6975P-C).", "HISS single point with a search for lower states in our DFT code, 4 runs (207 to 208 atoms): 42 to 53 s each on one H200.", "TASK single point with a search for lower states in our DFT code, 4 runs (207 to 208 atoms): 72 to 153 s each on 16 vCPUs (AMD EPYC).", "relaxations with a learned potential, and not DFT, 2 runs (210 atoms): 8 to 15 s each on one shared H100.", "HSE06 single point with a search for lower states in our DFT code (210 atoms): 1,277 s on 16 vCPUs (Intel Xeon).", "HISS single point with a search for lower states in our DFT code (210 atoms): 2,945 s on 16 vCPUs (Intel Xeon).", "r²SCAN displacements of hydrogen in our DFT code (210 atoms): 358 s on 16 vCPUs (Intel Xeon)."]}